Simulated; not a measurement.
{"formula": "Rb2CuBr3Cl", "space_group": "Immm", "property": "band gap", "method": {"name": "HSE06, without phonons or spin–orbit coupling", "program": "dft", "known_error": "In our tests HSE06 and r²SCAN disagreed on which magnets are half-metals, as on Co₂MnSi and Co₂FeSi, and we have no test of one spin's gap against measurement."}, "notes": ["HSE06 exaggerates a metal's splitting of the spins, and can make a half-metal of one that really has no such gap, or no moments.", "The calculation keeps the crystal's symmetry, so it could miss a gap that needs orbitals or charges to order, or atoms to pair.", "The remaining notes are on the crystal's structure and ground state.", "Without a U, r²SCAN+rVV10 can turn an insulating oxide or halide with moments into a metal.", "r²SCAN+rVV10 can give a metal moments that are too large, or that the real one lacks, and can choose the wrong order."], "caution": "The crystal's structure or ground state is in some doubt; see the notes after the results.", "structure": {"cell": {"a": 4.952, "b": 5.106, "c": 16.519}, "sites": [["Rb", "4i", 0, 0, 0.3609], ["Cu", "2a", 0, 0, 0], ["Br", "2d", 0.5, 0, 0.5], ["Br", "4i", 0, 0, 0.1544], ["Cl", "2b", 0, 0.5, 0.5]], "relaxed_in": "r²SCAN+rVV10", "starting_structure": "a calculated one from the Alexandria database"}, "values": {"band_gap_eV": 0.0, "gap_of_one_spin_eV": 4.1, "sizes_of_the_largest_moments_within_atomic_spheres_μB": {"Cu": 0.62}}, "ground_state": {"method": "r²SCAN+rVV10", "program": "dft", "energy_above_hull_meV_per_atom": 21, "band_gap_eV": 0.0, "magnetic_order": "ferromagnetic", "kind_of_order_is_decided_in_this_method": false}, "notes_on_the_results": {"notes": ["It is a half-metal in HSE06: the majority spin has a gap of 4.10 eV, with the Fermi level about 0.4 eV above the gap's lower edge.", "In r²SCAN+rVV10 it isn't a half-metal.", "The remaining notes are on the crystal's structure and ground state.", "The magnetic order is undecided, since the lowest states are too close to rank with confidence."]}, "run_times": {"this_property": ["HSE06 single point with band energies, 2 runs (7 atoms, 72 k-points, bands at 2 k-points, spin-polarised): 53 to 69 s each on 16 vCPUs (Intel Xeon).", "PBEsol+U single point, 6 runs (7 atoms, 15 k-points, spin-polarised): 4 to 12 s each on 4 vCPUs (Intel Xeon), summing to 36 s.", "PBEsol+U search for the lowest filling of the orbitals (7 atoms, 15 k-points, spin-polarised, light settings): 5 s on 4 vCPUs (Intel Xeon).", "Together these used 35 vCPU-minutes."]}}